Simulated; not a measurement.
{"formula": "C12H24N2O6S2V", "space_group": "P1", "property": "orbital make-up of the electronic states", "method": {"name": "r²SCAN+rVV10, with Löwdin's projections of the states", "program": "our DFT code", "known_error": "In our tests on 61 crystals, our DFT code and VASP agreed within 0.05 eV on a centre and 1 point on a share nine times in ten, but another choice of orbitals often changes a share by 10 to 60% of itself, and typically moves a centre by 0.1 eV, or by 0.3 for an early metal's d and 0.7 for a metal's p."}, "notes": ["Our DFT code projects the states on free atoms' orbitals, made orthogonal by Löwdin's method, and our own script averages over energy, so counts and shares are approximate.", "A shell's centre is the mean energy of the middle 80% of its filled states, over all its element's atoms, and its marks are the means around their 10% and 90% points. Its count includes its share of the bonds, so a formally empty shell has one too.", "Energies are from the valence-band top, and states are counted down to −12 eV. A shell may have gaps between its marks, so its centre is a mean and needn't be a level. Weight in a distant band can pull a mark far out, and the centre too.", "The shares of the highest filled and the lowest empty state are means over any states that are degenerate with them. Those within 0.3 eV can differ, since a flatter band nearby can outweigh that state.", "The rest of the states lies in shells that aren't named, such as most elements' outer s, or in no orbital, as between the atoms. Most metals' empty p shells aren't projected on, so their neighbours' counts and shares take in part of that weight.", "The remaining notes are on the crystal's structure and ground state.", "Without a U, the gap in r²SCAN+rVV10 of a compound with moments on an open d shell can be several times too narrow.", "r²SCAN+rVV10 can choose the wrong magnetic order, or give one to a crystal that really has none."], "caution": "Some of these results are doubtful; see the notes after them.", "values": {"filled_shells": {"N 2p": {"electrons_per_atom": 3.7, "centre_eV": -5.85, "lower_mark_eV": -9.7, "upper_mark_eV": -2.1}, "H 1s": {"electrons_per_atom": 0.6, "centre_eV": -6.2, "lower_mark_eV": -10.2, "upper_mark_eV": -3.3}, "V 3d": {"electrons_per_atom": 3.1, "centre_eV": -2.98, "lower_mark_eV": -6.6, "upper_mark_eV": 0.0}, "C 2p": {"electrons_per_atom": 2.7, "centre_eV": -6.02, "lower_mark_eV": -9.2, "upper_mark_eV": -3.4}, "O 2p": {"electrons_per_atom": 4.7, "centre_eV": -4.55, "lower_mark_eV": -8.6, "upper_mark_eV": -2.3}, "S 3p": {"electrons_per_atom": 4.0, "centre_eV": -2.75, "lower_mark_eV": -6.4, "upper_mark_eV": -0.6}}, "shares_within_0.3_eV_of_the_valence_band_top_percent": {"V 3d": 83, "O 2p": 12, "C 2p": 3, "H 1s": 1, "the rest": 1}, "shares_within_0.3_eV_of_the_conduction_band_bottom_percent": {"V 3d": 66, "O 2p": 26, "C 2p": 2, "H 1s": 1, "N 2p": 1, "the rest": 3}, "shares_of_the_highest_filled_state_percent": {"V 3d": 82, "O 2p": 12, "C 2p": 3, "S 3p": 1, "H 1s": 1, "N 2p": 1, "the rest": 1}, "shares_of_the_lowest_empty_state_percent": {"V 3d": 68, "O 2p": 25, "H 1s": 2, "N 2p": 1, "C 2p": 1, "the rest": 3}, "other_spins_edge_below_the_valence_band_top_eV": 0.59, "other_spins_edge_above_the_conduction_band_bottom_eV": 0.44, "top_and_bottom_have_opposite_spins": false}, "structure": {"cell": {"a": 6.563, "b": 7.524, "c": 8.861, "alpha": 77.9, "beta": 77.37, "gamma": 79.05}, "sites": [["N", "1a", 0.0049, -0.0081, -0.0032], ["N", "1a", -0.0009, 0.1191, 0.2735], ["H", "1a", 0.0563, 0.8269, 0.7195], ["H", "1a", 0.0304, 0.8334, 0.2965], ["H", "1a", 0.055, 0.0267, 0.8777], ["H", "1a", 0.1295, 0.482, 0.388], ["H", "1a", 0.2657, 0.9098, 0.3013], ["H", "1a", 0.2828, 0.8123, 0.0467], ["H", "1a", 0.2953, 0.0516, 0.0157], ["H", "1a", 0.2852, 0.1935, 0.2945], ["H", "1a", 0.2805, 0.4013, 0.7156], ["H", "1a", 0.4337, 0.3913, 0.5217], ["H", "1a", 0.5185, 0.246, 0.6891], ["H", "1a", 0.4463, 0.7677, 0.7489], ["H", "1a", 0.473, 0.437, 0.1668], ["H", "1a", 0.4913, 0.6907, 0.5667], ["H", "1a", 0.6022, 0.5497, 0.7277], ["H", "1a", 0.6458, 0.5203, 0.2175], ["H", "1a", 0.6422, 0.7546, 0.943], ["H", "1a", 0.6933, 0.9795, 0.8573], ["H", "1a", 0.8743, 0.4523, 0.3803], ["H", "1a", 0.8928, 0.1702, 0.5862], ["H", "1a", 0.9658, 0.6139, 0.7972], ["H", "1a", 0.8955, 0.0969, 0.3766], ["H", "1a", 0.9354, 0.3618, 0.6512], ["H", "1a", 0.9792, 0.7082, 0.0563], ["V", "1a", 0.7987, 0.2263, 0.0712], ["C", "1a", 0.0025, 0.2691, 0.5672], ["C", "1a", 0.0291, 0.3774, 0.4002], ["C", "1a", 0.1272, 0.2592, 0.2736], ["C", "1a", 0.1276, 0.9415, 0.2447], ["C", "1a", 0.1516, 0.3852, 0.1144], ["C", "1a", 0.1952, 0.9457, 0.0698], ["C", "1a", 0.3811, 0.3124, 0.6373], ["C", "1a", 0.5603, 0.6902, 0.6681], ["C", "1a", 0.7046, 0.8637, 0.1757], ["C", "1a", 0.7678, 0.8392, 0.8968], ["C", "1a", 0.8777, 0.8397, 0.0326], ["C", "1a", 0.9147, 0.7606, 0.7604], ["O", "1a", 0.0266, 0.3805, 0.0233], ["O", "1a", 0.2835, 0.493, 0.0799], ["O", "1a", 0.61, 0.4009, 0.2085], ["O", "1a", 0.6263, 0.7297, 0.2572], ["O", "1a", 0.6402, 0.0297, 0.1996], ["O", "1a", 0.7076, 0.2876, 0.9116], ["S", "1a", 0.2432, 0.1333, 0.6218], ["S", "1a", 0.7935, 0.7978, 0.5893]], "relaxed_in": "r²SCAN+rVV10", "starting_structure": "a measured one from the Crystallography Open Database"}, "ground_state": {"method": "r²SCAN+rVV10", "program": "our DFT code", "energy_above_hull_meV_per_atom": 116, "magnetic_order": "ferromagnetic", "kind_of_order_is_decided_in_this_method": false}, "notes_on_the_results": {"notes": ["What a shell has below the lowest energy that is counted, as in the 2s bands of N, O and F, is left out, so its count can be short. That limit may run through a band here, so the marks and centres of H 1s may depend on it.", "The remaining notes are on the crystal's structure and ground state.", "Its volume ends 7% smaller than in the measured structure from which it began. The calculation leaves out thermal and zero-point expansion.", "The magnetic order is undecided, since the lowest states are too close to rank with confidence."]}, "run_times": {"this_property": ["Our DFT code, r²SCAN+rVV10 single point with density of states (47 atoms, 48 k-points, 504-point k-mesh for the density of states, spin-polarised): 4.9 min on 16 vCPUs (AMD EPYC)."]}}